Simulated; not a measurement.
{"formula": "Na2H2P2O6·6H2O", "space_group": "C2/c", "property": "electronic permittivity and Born charges", "method": {"name": "HSE06 perturbation theory, with the ions held, on the structure from r²SCAN+rVV10", "program": "dft", "known_error": "In our tests of HSE06 on 19 crystals without moments, the electronic permittivity was typically 2% from the measured one, and at worst 35% too low, but no tested crystal was molecular or hydrogen-bonded."}, "notes": ["The indices and the reflectance, at normal incidence, hold well below the gap and above the vibrations, and the polarisability is by Clausius and Mossotti's relation. A single permittivity is a mean over directions, and the single index and the reflectance follow from the mean electronic permittivity. The principal indices are listed lowest first, and the birefringence is their spread.", "Tensors have x along a and y in the plane of a and b, and a Born tensor is that of the atom at its site's listed position, with a row for each direction of the field. An element's sites are numbered in the structure's order.", "The structure's stability wasn't tested in HSE06.", "The remaining notes are on the crystal's structure and ground state.", "The gap in r²SCAN+rVV10 is typically 20 to 30% too narrow, by our tests."], "values": {"electronic_permittivity": 2.24, "refractive_index": 1.5, "principal_refractive_indices": [1.49, 1.496, 1.505], "birefringence": 0.015, "reflectance_below_the_gap": 0.04, "electronic_polarisability_Å3_per_formula_unit": 18.6, "electronic_permittivity_tensor": [[2.22, 0, 0], [0, 2.24, 0], [0, 0, 2.26]], "born_charges_e": [{"site": "Na", "mean": 1.1, "tensor": [[1.16, -0.07, 0.06], [-0.12, 1.05, -0.05], [0, -0.01, 1.09]]}, {"site": "H1", "mean": 0.66, "tensor": [[0.36, 0.14, 0.07], [0.36, 1.23, 0.35], [0.12, 0.31, 0.38]]}, {"site": "H2", "mean": 0.8, "tensor": [[0.39, 0.21, 0.09], [0.55, 1.47, 0.54], [0.21, 0.47, 0.54]]}, {"site": "H3", "mean": 0.59, "tensor": [[0.49, -0.1, -0.34], [-0.1, 0.36, 0.19], [-0.21, 0.13, 0.91]]}, {"site": "H4", "mean": 0.59, "tensor": [[0.41, -0.19, 0.21], [-0.13, 0.61, -0.26], [0.2, -0.4, 0.76]]}, {"site": "H5", "mean": 0.53, "tensor": [[0.89, -0.06, -0.02], [-0.08, 0.4, 0.03], [-0.01, 0.02, 0.29]]}, {"site": "H6", "mean": 0.53, "tensor": [[0.49, -0.13, 0.2], [-0.13, 0.52, -0.18], [0.23, -0.21, 0.59]]}, {"site": "H7", "mean": 0.58, "tensor": [[1.15, -0.13, -0.03], [-0.1, 0.31, 0.03], [0.13, 0.01, 0.29]]}, {"site": "P", "mean": 2.62, "tensor": [[2.55, -0.18, 0.28], [-0.07, 2.73, 0.06], [-0.04, 0.04, 2.6]]}, {"site": "O1", "mean": -1.21, "tensor": [[-1.02, 0.12, 0.1], [0.19, -1.58, -0.06], [-0.08, -0.03, -1.04]]}, {"site": "O2", "mean": -1.6, "tensor": [[-1.46, 0.5, 0.25], [0.46, -1.94, -0.38], [0.35, -0.43, -1.4]]}, {"site": "O3", "mean": -1.47, "tensor": [[-1.23, 0.41, -0.01], [0.31, -2.14, -0.32], [0.08, -0.39, -1.05]]}, {"site": "O4", "mean": -1.65, "tensor": [[-1.77, -0.05, -0.63], [-0.01, -1.09, -0.02], [-0.62, -0.05, -2.09]]}, {"site": "O5", "mean": -1.09, "tensor": [[-1.28, 0.17, -0.13], [0.12, -0.98, 0.08], [-0.24, 0.17, -1.02]]}, {"site": "O6", "mean": -0.98, "tensor": [[-1.13, 0.09, -0.1], [0.1, -0.95, 0.04], [-0.11, 0.05, -0.86]]}]}, "measured": ["Measured on Na2H2P2O6(H2O)6 (phase not stated): refractive index 1.4897 (single crystal, at 589 nm, middle principal value).", "Measured on Na2H2P2O6(H2O)6 (phase not stated): refractive index 1.4927 (single crystal, at 535 nm, middle principal value).", "Measured on Na2H2P2O6(H2O)6 (phase not stated): refractive index 1.5006 (single crystal, at 671 nm, greatest principal value)."], "structure": {"cell": {"a": 13.874, "b": 6.867, "c": 12.39, "beta": 115.31}, "sites": [["Na", "8f", 0.2389, 0.1174, 0.2367], ["H", "8f", 0.0076, 0.0206, 0.8886], ["H", "8f", 0.0281, 0.321, 0.6405], ["H", "8f", 0.0615, 0.1567, 1.0005], ["H", "8f", 0.1684, 0.223, 0.5456], ["H", "8f", 0.1744, 0.1321, 0.8981], ["H", "8f", 0.2064, 0.4284, 0.0499], ["H", "8f", 0.2197, 0.3718, 0.4046], ["P", "8f", 0.002, 0.3707, 0.1625], ["O", "8f", 0.0458, 0.1459, 0.9157], ["O", "8f", 0.0599, 0.1927, 0.1485], ["O", "8f", 0.0731, 0.4436, 0.6718], ["O", "8f", 0.11, 0.4007, 0.4329], ["O", "8f", 0.2175, 0.1438, 0.612], ["O", "8f", 0.2357, 0.1247, 0.8791]], "relaxed_in": "r²SCAN+rVV10", "starting_structure": "a measured one from the Crystallography Open Database"}, "ground_state": {"method": "r²SCAN+rVV10", "program": "dft", "energy_above_hull_meV_per_atom": 22, "magnetic_order": "none"}, "notes_on_the_results": {"notes": ["Light that passes straight through the layers has indices of 1.490 and 1.496, which differ by 0.005.", "The remaining notes are on the crystal's structure and ground state.", "Its volume ends 5% smaller than in the measured structure from which it began. The calculation leaves out thermal and zero-point expansion."]}, "run_times": {"this_property": ["HSE06 single point (60 atoms, 9 k-points): 34 s on 16 vCPUs (Intel Xeon).", "HSE06 DFPT permittivity and Born charges with their ground state (60 atoms, 9 k-points, further k-points of its own for the field's response): 3.0 min on 32 vCPUs (Intel Xeon).", "Together these used 1.7 vCPU-hours."]}}